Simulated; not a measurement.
{"formula": "Ag2HgSnTe3S", "space_group": "Cm", "property": "surface energy and band edges", "of": {"face": "(1 1 0)", "terminations": ["half a plane of Hg, with Te at 0.91 Å beneath it as cut", "half a plane of Hg, with Te at 0.60 Å beneath it as cut"]}, "method": {"name": "r²SCAN+rVV10 on a slab, with HSE06 for the band edges that are marked so", "program": "dft", "known_error": "We haven't tested such a face's values against measurement."}, "notes": ["The cut leaves half of one plane on each side, and a face that ends in a whole plane can have very different values.", "The cut breaks 4.6 Ag–Te (2.75 to 2.80 Å), 3.4 Hg–Te (2.80 to 2.82 Å) and 1.1 Hg–S (2.75 Å) bonds per nm², for the two new faces together.", "The slab's two sides differ, so its energy and stress are their means, and any pair of numbers is in the order of the terminations.", "The slab is bare and stoichiometric. A learned potential (PET-OMat) chose its cut and starting positions, from which r²SCAN+rVV10 relaxed it, with its middle held. A reconstruction may have been missed.", "The remaining notes are on the crystal's structure and ground state.", "The ground state's two gaps alone don't show whether spin–orbit coupling has inverted the bands.", "r²SCAN+rVV10 puts Cu's and Ag's filled d levels too high, so such a compound's gap is typically 0.6 to 1.1 eV too narrow, and can close."], "caution": "Some of these results are doubtful; see the notes after them.", "values": {"mean_surface_energy_J_per_m2": 0.35, "ionisation_energy_eV": null, "electron_affinity_eV": null, "mean_tensile_surface_stress_averaged_over_directions_N_per_m": 0.2, "outer_atoms_move_out_from_slab_middle_A": [{"Hg": -1.44}, {"Hg": -1.18}]}, "structure": {"cell": {"a": 8.739, "b": 8.94, "c": 7.628, "beta": 124.69}, "sites": [["Ag", "4b", 0, 0.219, 0], ["Hg", "2a", 0.5279, 0, 0.4713], ["Sn", "2a", 0.0243, 0, 0.4622], ["Te", "2a", 0.6351, 0, 0.1879], ["Te", "4b", 0.1214, 0.2446, 0.7298], ["S", "2a", 0.1451, 0, 0.2423]], "relaxed_in": "r²SCAN+rVV10", "starting_structure": "a calculated one from the Open Quantum Materials Database", "slab": {"atoms": 64, "thickness_A": 22.4, "surface_cell": {"a": 7.63, "b": 11.77, "gamma": 103.0}}}, "ground_state": {"method": "r²SCAN+rVV10", "program": "dft", "energy_above_hull_meV_per_atom": 46, "magnetic_order": "none"}, "notes_on_the_results": {"notes": ["Once relaxed, the slab seems to have an electric field inside, which tilts its levels from one face to the other. So its levels are unreliable, and aren't given as values.", "Relaxing moves Hg atoms by up to 1.6 Å, so the values are of a face that has rearranged, and may no longer end as it was cut.", "The values leave out spin–orbit coupling, which takes the crystal's gap from 0.22 to 0.12 eV, and can move both band edges. If it inverts the bands, the real face may have states that cross the gap.", "Another cut of this face, which the learned potential puts about as low or lower, wasn't calculated to the end or failed a check."]}, "run_times": {"this_property": ["The learned potential PET-OMat, first guess at the structure, which DFT may not use (8 atoms): 14 s on 4 vCPUs (AMD EPYC).", "The learned potential PET-OMat, screening and relaxations of candidate slabs, 4 runs (at most 128 atoms): from 54 s (1 face) to 3.4 min (13 faces) on 16 vCPUs, summing to 6.7 min.", "r²SCAN+rVV10 single point, 27 runs: from 23 s (24 atoms, 9 k-points, cell with vacuum) to 6.1 min (64 atoms, 36 k-points, cell with vacuum) on 16 vCPUs (AMD EPYC), summing to 53 min.", "r²SCAN+rVV10 single point, 3 runs (8 atoms): from 30 s (128 k-points) to 41 s (140 k-points) on 4 vCPUs (AMD EPYC), summing to 1.8 min.", "r²SCAN+rVV10 relaxation in a fixed cell, 10 runs (cell with vacuum): from 46 s (24 atoms, 9 k-points, 7 steps) to 6.8 min (64 atoms, 8 k-points, 14 steps) on 16 vCPUs (AMD EPYC), summing to 25 min.", "r²SCAN+rVV10 single point with band energies, 5 runs (cell with vacuum): from 79 s (32 atoms, 20 k-points, bands at 20 k-points) to 5.0 min (64 atoms, 15 k-points, bands at 17 k-points) on 16 vCPUs (AMD EPYC), summing to 18 min.", "r²SCAN+rVV10 single point with band energies (8 atoms, 75 k-points, bands at 1 k-point): 18 s on 4 vCPUs (AMD EPYC).", "HSE06 single point with band energies, 2 runs (8 atoms, 75 k-points): 50 s (bands at 4 k-points) and 64 s (bands at 5 k-points) on 16 vCPUs.", "HSE06 single point, 3 runs: from 96 s (8 atoms, 75 k-points) to 19 min (24 atoms, 9 k-points, cell with vacuum) on 16 vCPUs, summing to 35 min.", "HSE06 single point (48 atoms, 6 k-points, cell with vacuum): 57 min on 32 vCPUs (AMD EPYC).", "Together these used 68 vCPU-hours.", "These runs were for 6 cuts of its faces together."]}}